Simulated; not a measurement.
{"formula": "Pu2Pt2Sn", "space_group": "P4/mbm", "property": "Bader charges", "method": {"name": "r²SCAN, with Bader's analysis of the density", "program": "our DFT code", "known_error": "In our tests on over 100 crystals, our DFT code's and VASP's mean charges of an element differed by 0.01 e in the median, and by about 0.3 e at most, in perchlorates, where our DFT code's match a calculation with all the electrons."}, "notes": ["A Bader charge is not an oxidation state: in a salt it's usually smaller, and in an alloy it also counts how the atoms share the space.", "Our own script averages the atoms' charges, and gives any maximum of the density on a bond between two like atoms of a non-metal or metalloid to those atoms.", "Electrons between the atoms, as in an electride, count as an atom's unless the density has a maximum there.", "The values leave out spin–orbit coupling.", "The remaining notes are on the crystal's structure and ground state.", "A partly filled 5f shell has several states in r²SCAN, and a calculation can end in one that is up to 0.1 eV per atom above the lowest, with another gap and another ranking of the magnetic orders. In our tests, r²SCAN's volumes for metals with moments on plutonium ran from 6% too small to 10% too large.", "The ground state's moments on plutonium are the spins alone, without the orbital moments that spin–orbit coupling brings. The real moments on plutonium, and their order, may be quite different, and in many such metals they vanish.", "DFT can miss strong correlation in the 5f bands of plutonium, so the real states at the Fermi level may be quite different.", "r²SCAN can give a metal moments that are too large, or that the real one lacks, and can choose the wrong order."], "caution": "The crystal's structure or ground state is in some doubt; see the notes after the results.", "structure": {"cell": {"a": 7.754, "c": 3.776}, "sites": [["Pu", "4g", 0.1757, 0.6757, 0], ["Pt", "4h", 0.3713, 0.8713, 0.5], ["Sn", "2b", 0, 0, 0.5]], "relaxed_in": "r²SCAN", "starting_structure": "a calculated one from the Materials Project"}, "values": {"mean_charges_e": {"Pu": 1.42, "Pt": -1.32, "Sn": -0.21}, "mean_basin_volumes_Å3": {"Pu": 20.1, "Pt": 23.8, "Sn": 25.7}}, "ground_state": {"method": "r²SCAN", "program": "our DFT code", "energy_above_hull_meV_per_atom": 12, "magnetic_order": "antiferromagnetic"}, "notes_on_the_results": {"notes": ["The remaining notes are on the crystal's structure and ground state.", "Spin–orbit coupling takes the ground state's density of states at the Fermi level from 1.18 to 1.42 per eV per atom. So large a change may come from a sharp peak, and is then unreliable."]}, "run_times": {"this_property": ["Our DFT code, r²SCAN single point with Bader charges (20 atoms, 256 k-points, spin-polarised): 88 s on 16 vCPUs (AMD EPYC)."]}}